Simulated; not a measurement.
{"material": "amorphous Si₀.₅Y₀.₅O₁.₀₇N₀.₄₆ on GaN", "family": "amorphous insulators on GaN and silicon carbide", "design": {"channel": "GaN", "host": "Si", "guest": "Y", "share": 0.5, "nitrogen": 0.3}, "what": "one cell of amorphous Si₀.₅Y₀.₅O₁.₀₇N₀.₄₆", "formula": "Y22N20O47Si22", "method": "Quenched from the melt with the learned potential PET-MAD, which also gave the vibrations, and relaxed with its cell in r²SCAN (our DFT code). The gap with vibrations is from one snapshot, so its difference from the gap at rest is noisy. A gap is at Γ. It passes over one filled level for every 20 anions, and up to as many empty ones that are spread over fewer than ten atoms. The optical permittivity is from r²SCAN in VASP.", "check_against_measurements": {"summary": "Barriers for holes were compared with 18 photoemission values from three groups, mostly of simple oxides on GaN. A change of insulator within one group's values was 0.63 eV off, against 1.03 eV for predicting no change, but among the metal oxides alone it was hardly better than predicting no change. Barriers for electrons failed the same check (1.6 eV off, no better than no change), and oxynitrides, the interface's own dipole and the other properties are unchecked.", "properties": {"barrier for holes": {"bar": "missed, with an error in a change of 0.63 eV, where 0.5 was allowed and predicting no change gives 1.03", "least_change_taken_as_resolved": "0.65 eV"}}, "failed": {"barrier for electrons": "an error in a change of 1.63 eV, against a bar of 0.50 and 1.60 for predicting no change"}}, "known_limit": "Against 12 measured cases on GaN and SiC, ten of this method's conduction edges were within about 0.8 eV, as often high as low. MgO's was about 3 eV too low, and that of an oxide of Al and Ti 1.5 eV too high. So a change in the barrier for electrons between insulators was no better than predicting none.", "caveats": ["By our own rule, a cell is partly crystallised if its cations' strongest Bragg peak is over half a perfect crystal's. Glassy ones have 0.15 to 0.4 of it, and some lie between.", "The hybrid's gaps of these glasses can miss those of real films by about 2 eV either way. Silica's is 9.9 eV against a measured 8.9 (Afanas'ev and Stesmans, 2000), and MgO's barriers on GaN are 2.3 eV for holes and 0.1 for electrons, against a measured 1.2 and 2.8 (Supardan and colleagues, 2019)."], "quench_ps": 13.8, "partly_crystallised": false, "density_g_cm3": 4.068, "optical_permittivity_zz": 3.694, "gap_ev": {"r2scan": 3.423, "hse06": 4.263, "dielectric_dependent_pbe0": 5.173, "dielectric_dependent_pbe0_with_vibrations": 5.059}, "cations": {"Si": {"anions_around": 4.0, "median_bond_angstrom": 1.663}, "Y": {"anions_around": 6.727, "median_bond_angstrom": 2.365}}, "largest_force_left_ev_angstrom": 0.06, "structure_from_learned_potential": {"lattice_angstrom": [[11.384, 0.0, 0.0], [0.0, 11.384, 0.0], [0.0, 0.0, 11.384]], "sites_fractional": [["O", 0.7986, 0.7165, 0.8539], ["Si", 0.2368, 0.4604, 0.1298], ["O", 0.0092, 0.2279, 0.3011], ["N", 0.33, 0.369, 0.0689], ["Si", 0.7312, 0.3726, 0.5725], ["O", 0.8618, 0.8619, 0.4224], ["Si", 0.4585, 0.6142, 0.4521], ["N", 0.464, 0.7966, 0.7909], ["O", 0.427, 0.0288, 0.2614], ["Y", 0.8155, 0.2025, 0.3239], ["O", 0.0428, 0.4704, 0.4771], ["Y", 0.4771, 0.4828, 0.9919], ["O", 0.5015, 0.9491, 0.5008], ["Y", 0.0664, 0.9269, 0.0292], ["O", 0.9348, 0.45, 0.1093], ["O", 0.679, 0.0921, 0.9559], ["O", 0.9088, 0.8602, 0.2042], ["Y", 0.232, 0.3767, 0.4342], ["Si", 0.8992, 0.9066, 0.5533], ["O", 0.3197, 0.0031, 0.8128], ["O", 0.0915, 0.0397, 0.8795], ["Si", 0.916, 0.6829, 0.9257], ["Si", 0.1937, 0.6631, 0.0624], ["O", 0.7773, 0.3996, 0.2944], ["Y", 0.7664, 0.6683, 0.4964], ["O", 0.259, 0.9595, 0.1123], ["N", 0.1012, 0.7447, 0.1514], ["N", 0.1191, 0.9957, 0.3354], ["Si", 0.2127, 0.0966, 0.8312], ["Y", 0.7346, 0.5167, 0.8078], ["O", 0.7936, 0.2123, 0.1321], ["N", 0.7282, 0.9288, 0.7825], ["Y", 0.3646, 0.8836, 0.6477], ["N", 0.0282, 0.3232, 0.9247], ["O", 0.1431, 0.2216, 0.4945], ["Y", 0.6589, 0.7148, 0.0981], ["O", 0.8382, 0.1399, 0.7697], ["Y", 0.7497, 0.4007, 0.0885], ["N", 0.8185, 0.5008, 0.5872], ["Si", 0.7362, 0.9614, 0.933], ["O", 0.5746, 0.337, 0.1246], ["Si", 0.7481, 0.0514, 0.7005], ["Y", 0.2337, 0.8313, 0.2773], ["N", 0.4501, 0.3199, 0.8675], ["O", 0.6654, 0.5543, 0.9893], ["O", 0.9293, 0.5433, 0.9004], ["N", 0.4713, 0.7863, 0.1346], ["Y", 0.9721, 0.446, 0.2916], ["Si", 0.9596, 0.7245, 0.1887], ["O", 0.6285, 0.1223, 0.6674], ["N", 0.1369, 0.5252, 0.0283], ["O", 0.2001, 0.7917, 0.7156], ["O", 0.7601, 0.3429, 0.9107], ["Si", 0.3668, 0.2544, 0.98], ["Y", 0.4513, 0.4224, 0.6515], ["O", 0.0262, 0.9751, 0.5589], ["O", 0.5169, 0.5508, 0.7898], ["N", 0.3077, 0.5991, 0.1421], ["O", 0.8158, 0.0243, 0.5755], ["O", 0.9212, 0.6374, 0.2922], ["N", 0.421, 0.6483, 0.5947], ["O", 0.0107, 0.3653, 0.6789], ["Y", 0.1669, 0.3723, 0.7965], ["Si", 0.331, 0.0766, 0.1614], ["O", 0.4087, 0.4765, 0.4241], ["O", 0.0268, 0.7594, 0.8832], ["Si", 0.4293, 0.6625, 0.2041], ["Y", 0.4084, 0.8782, 0.9574], ["Si", 0.7589, 0.79, 0.7314], ["N", 0.1794, 0.1785, 0.7105], ["O", 0.5362, 0.5653, 0.1884], ["O", 0.6054, 0.3521, 0.5049], ["O", 0.1548, 0.5865, 0.7781], ["O", 0.8819, 0.6965, 0.0646], ["O", 0.1711, 0.4338, 0.2559], ["Si", 0.0956, 0.1202, 0.2516], ["Y", 0.9847, 0.1731, 0.641], ["Si", 0.5152, 0.6816, 0.7176], ["Y", 0.5245, 0.8761, 0.3242], ["O", 0.6497, 0.8747, 0.0032], ["N", 0.8706, 0.7906, 0.6338], ["O", 0.2623, 0.4429, 0.6167], ["Y", 0.9107, 0.173, 0.9755], ["N", 0.6599, 0.6959, 0.6717], ["N", 0.4194, 0.1328, 0.0541], ["O", 0.2333, 0.1662, 0.2226], ["O", 0.6641, 0.37, 0.7021], ["O", 0.7007, 0.7883, 0.2845], ["N", 0.1943, 0.8077, 0.4713], ["Si", 0.2421, 0.165, 0.5795], ["Si", 0.0109, 0.4501, 0.9887], ["Si", 0.9416, 0.4147, 0.566], ["Y", 0.5329, 0.1357, 0.4929], ["N", 0.2426, 0.751, 0.953], ["O", 0.6004, 0.5946, 0.4324], ["O", 0.3694, 0.2294, 0.5481], ["O", 0.8722, 0.9673, 0.9747], ["N", 0.8532, 0.2901, 0.524], ["O", 0.2512, 0.0248, 0.5447], ["Si", 0.1445, 0.9464, 0.4726], ["Si", 0.8028, 0.8894, 0.2941], ["N", 0.4068, 0.709, 0.3473], ["O", 0.7378, 0.0135, 0.2856], ["Si", 0.1639, 0.7192, 0.8319], ["Y", 0.6247, 0.2342, 0.8369], ["Y", 0.5801, 0.4101, 0.3166], ["Y", 0.2048, 0.641, 0.5922], ["O", 0.0327, 0.0878, 0.1255], ["Y", 0.5999, 0.1444, 0.1445], ["O", 0.6095, 0.2047, 0.332], ["O", 0.2452, 0.208, 0.9175]]}, "structure_after_r2scan": {"lattice_angstrom": [[11.256, 0.099, 0.034], [0.099, 11.45, 0.13], [0.034, 0.13, 11.422]], "sites_fractional": [["O", 0.7967, 0.7187, 0.8564], ["Si", 0.2373, 0.4571, 0.1306], ["O", 0.0074, 0.2255, 0.295], ["N", 0.3255, 0.3668, 0.0609], ["Si", 0.7326, 0.3735, 0.5728], ["O", 0.8626, 0.8663, 0.4216], ["Si", 0.4598, 0.6146, 0.4552], ["N", 0.4625, 0.7942, 0.7916], ["O", 0.4272, 0.0249, 0.2536], ["Y", 0.8145, 0.1999, 0.3242], ["O", 0.045, 0.4714, 0.4769], ["Y", 0.4766, 0.4817, 0.9946], ["O", 0.5006, 0.9495, 0.499], ["Y", 0.0658, 0.9246, 0.0275], ["O", 0.9333, 0.4501, 0.1124], ["O", 0.6829, 0.0933, 0.9572], ["O", 0.9101, 0.858, 0.2042], ["Y", 0.2336, 0.3822, 0.4411], ["Si", 0.8972, 0.9088, 0.5523], ["O", 0.3173, 0.0004, 0.8119], ["O", 0.0868, 0.0449, 0.879], ["Si", 0.9154, 0.683, 0.9275], ["Si", 0.1964, 0.6616, 0.0651], ["O", 0.7755, 0.3951, 0.2931], ["Y", 0.7674, 0.671, 0.498], ["O", 0.2598, 0.96, 0.1061], ["N", 0.1052, 0.7445, 0.1548], ["N", 0.1202, 0.9963, 0.3325], ["Si", 0.211, 0.0964, 0.8291], ["Y", 0.7352, 0.5174, 0.8079], ["O", 0.7926, 0.2118, 0.1331], ["N", 0.7268, 0.9306, 0.7836], ["Y", 0.3629, 0.8833, 0.6483], ["N", 0.0297, 0.3254, 0.9302], ["O", 0.1385, 0.2256, 0.4925], ["Y", 0.6601, 0.7135, 0.0984], ["O", 0.8335, 0.1417, 0.7658], ["Y", 0.7491, 0.3998, 0.0891], ["N", 0.8178, 0.5008, 0.5863], ["Si", 0.7363, 0.9612, 0.9335], ["O", 0.5709, 0.3389, 0.124], ["Si", 0.7445, 0.0529, 0.6999], ["Y", 0.2357, 0.833, 0.2775], ["N", 0.4464, 0.3246, 0.8615], ["O", 0.6655, 0.556, 0.9901], ["O", 0.929, 0.5446, 0.9029], ["N", 0.4702, 0.7823, 0.1342], ["Y", 0.9717, 0.4403, 0.2938], ["Si", 0.9619, 0.7224, 0.19], ["O", 0.6219, 0.1245, 0.6704], ["N", 0.1348, 0.528, 0.0346], ["O", 0.198, 0.7923, 0.7168], ["O", 0.7578, 0.344, 0.9117], ["Si", 0.3654, 0.2545, 0.9741], ["Y", 0.4544, 0.4241, 0.6571], ["O", 0.0237, 0.9788, 0.5553], ["O", 0.5207, 0.5511, 0.7911], ["N", 0.3133, 0.592, 0.1412], ["O", 0.809, 0.0255, 0.5729], ["O", 0.9227, 0.634, 0.2928], ["N", 0.4211, 0.6492, 0.597], ["O", 0.0106, 0.3645, 0.6803], ["Y", 0.168, 0.3712, 0.7972], ["Si", 0.3316, 0.0751, 0.153], ["O", 0.4092, 0.4797, 0.4281], ["O", 0.0274, 0.7577, 0.885], ["Si", 0.431, 0.6593, 0.2064], ["Y", 0.411, 0.8767, 0.9566], ["Si", 0.7579, 0.7925, 0.7323], ["N", 0.1807, 0.1785, 0.7072], ["O", 0.5427, 0.5645, 0.1937], ["O", 0.607, 0.3499, 0.5065], ["O", 0.1606, 0.5868, 0.7828], ["O", 0.8839, 0.6964, 0.0666], ["O", 0.1741, 0.4287, 0.2581], ["Si", 0.0951, 0.1192, 0.2459], ["Y", 0.9836, 0.1739, 0.6401], ["Si", 0.5159, 0.6815, 0.718], ["Y", 0.5244, 0.8751, 0.3256], ["O", 0.6473, 0.8766, 0.0045], ["N", 0.8713, 0.793, 0.6348], ["O", 0.263, 0.4447, 0.6213], ["Y", 0.9122, 0.1727, 0.976], ["N", 0.6611, 0.699, 0.6723], ["N", 0.4225, 0.1338, 0.0483], ["O", 0.2323, 0.1637, 0.2127], ["O", 0.6656, 0.3718, 0.7027], ["O", 0.7025, 0.7874, 0.2862], ["N", 0.1967, 0.8104, 0.473], ["Si", 0.2395, 0.1648, 0.5744], ["Si", 0.0119, 0.4513, 0.9927], ["Si", 0.9431, 0.4156, 0.566], ["Y", 0.5332, 0.1345, 0.4942], ["N", 0.2441, 0.7497, 0.9545], ["O", 0.6033, 0.5942, 0.4384], ["O", 0.3659, 0.229, 0.54], ["O", 0.8734, 0.9634, 0.9743], ["N", 0.8568, 0.2927, 0.5229], ["O", 0.2494, 0.0261, 0.5418], ["Si", 0.1444, 0.9486, 0.4705], ["Si", 0.8026, 0.8891, 0.2932], ["N", 0.4066, 0.7075, 0.3477], ["O", 0.7343, 0.0125, 0.282], ["Si", 0.1664, 0.7185, 0.8345], ["Y", 0.6259, 0.2355, 0.8378], ["Y", 0.5797, 0.4083, 0.3193], ["Y", 0.2053, 0.644, 0.5954], ["O", 0.0302, 0.0845, 0.123], ["Y", 0.6001, 0.1444, 0.1455], ["O", 0.6069, 0.2056, 0.332], ["O", 0.2451, 0.2048, 0.9138]]}, "run_times": ["r²SCAN and HSE06 on the channel's crystal in our DFT code (4 atoms): 11 s on 16 vCPUs (Intel Xeon).", "melt, quench and vibrations of the glass with PET-MAD, 6 runs (111 atoms): 2,288 to 2,747 s each on 4 vCPUs (AMD EPYC).", "r²SCAN relaxation of the glass in our DFT code, 6 runs (111 atoms): 110 to 552 s each on 16 vCPUs (AMD EPYC, Intel Xeon).", "levels of the glass in our DFT code, once with HSE06 and twice with dielectric-dependent PBE0, 6 runs (111 atoms): 171 to 619 s each on 16 vCPUs (AMD EPYC, Intel Xeon).", "melt and quench of the insulator on the channel with PET-MAD, 10 runs (292 atoms): 843 to 2,122 s each on 16 vCPUs (AMD EPYC, Intel Xeon).", "r²SCAN relaxation of the stack in our DFT code, 10 runs (382 atoms): 373 to 959 s each on 16 vCPUs (AMD EPYC, Intel Xeon)."]}